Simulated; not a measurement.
{"material": "A free film of monoclinic (P2₁/c) HfO2 with (100) faces, 6 layers of cations thick, at -3% biaxial strain, bare", "series": ["A free film of monoclinic (P2₁/c) HfO2 with (100) faces, 6 layers of cations thick, bare. What changes is the strain.", "A free film of HfO2 with faces that come from the fluorite cube's {100}, 6 layers of cations thick, at -3% biaxial strain, bare. What changes is the phase and its face.", "A free film of a compound in the phase monoclinic (P2₁/c) with (100) faces, 6 layers of cations thick, at -3% biaxial strain, bare. What changes is the compound."], "method": "Plane-wave PAW DFT in VASP 6.6.1, with static nuclei and a 600 eV cutoff, on a neutral periodic film of Hf12O24 with 14 Å of vacuum and a dipole correction. It was cut from the crystal's r²SCAN+rVV10 structure (indexed on a cell of 5.087, 5.183 and 5.249 Å at 90.0°, 99.3° and 90.0°), with a face of 5.027 × 5.091 Å at 90.0°. Energies are on a 2×2 k-mesh that is shifted off Γ. Levels are on a 2×2 one with Γ, which can miss a band's edge, and so are HSE06's energies, as differences from r²SCAN+rVV10's. One-shot HSE06 is HSE06's energy and levels on r²SCAN+rVV10's orbitals, without self-consistency. There is no vibrational energy, substrate or electrode. The learned potential PET-MAD, with an electrostatic term of ours, relaxed 490 arrangements of a face on 2 cuts of the crystal, with the inside held, and then 51 whole films. It also relaxed 4 starts made from the forms that like films take at another thickness or strain, in a smaller cell or in a like compound. With steps from PET-MAD, r²SCAN+rVV10 relaxed 3 structures, and this is the lowest that keeps the phase. The others ended +0.10 and +0.23 eV from it. No larger cell was searched, and no other phase unless this film or a like one fell into it. Every atom was free, with no symmetry. The other functionals' values are single points on that structure and on its crystal's. Quantum ESPRESSO's are from its version 7.5, on PseudoDojo's norm-conserving files at 90 Ry. By our own marks, a film keeps its phase if at most a twentieth of its middle layers' bonds break, as few are new, and as vectors they lie within 0.42 Å of the crystal's on average. A bond that moves by over 1.2 Å counts as broken.", "known_errors": ["r²SCAN+rVV10's bare surface energies, as means over Wulff shapes, against 17 measured on oxides, nearly all by calorimetry on powders: 28% off on average (our mark is 25%), and 7 are too large in size; the changes between them are 79% off (mark 50%), and 37 of 49 go the right way. This missed our marks. The measurements disagree too: monoclinic ZrO2 has 3.45 J/m² by its heat of solution (Radha et al., 2009), and 1.93 by that of adsorbing water (Drazin and Castro, 2015).", "r²SCAN+rVV10's shifts of the outer atoms, against 18 from diffraction on TiO2, Al2O3, MgO and ZnO: 64% off on average (our mark is 40%), and 12 are too large in size; 16 of 18 have the right sign. This missed our marks.", "The crystals' ionisation energies in HSE06, one-shot or self-consistent, against 9 from photoemission on oxides and GaN: 7% off on average (our mark is 10%), and 3 are too large in size; the changes between them are 71% off (mark 50%), and 24 of 27 go the right way. This missed our marks.", "A search with twice the effort, from another seed, found a lower form, by over 0.02 J/m², in 0 of 40 bare films that keep their phase. The largest gain was 0.00 J/m², or 0% of their mean surface energy.", "The records give the forms so found, but a film with no such start may have missed as much.", "In PBEsol, Quantum ESPRESSO's energies for each area differ from VASP's by 1.1% on average, in 82 of our bare films.", "On average over the 348 of our bare HfO2 films that had both, one-shot HSE06 differs from self-consistent HSE06 by 0.3% in the energy for each area, +0.05 eV (+0.6%) in the ionisation energy and +0.13 eV (+2.5%) in the gap.", "Another code, our DFT code, with its own PAW files, puts the polar, antipolar and tetragonal crystals' r²SCAN+rVV10 energies over the monoclinic's within 2.1 meV per cation of VASP's, and within 3.5%."], "thickness_at_the_crystal's_density_nm": 1.54, "r²SCAN+rVV10_phase": "Of the 40 bonds that its middle has as cut, it has broken 0, and it has made 0 new. As vectors they lie 0.03 Å from the crystal's. The coordination there is 6.8. So it keeps its phase.", "energies": {"about": "The film's energy over that of its crystal under the same strain, for the area of its two faces, so it's their mean.", "surface_energy_J_per_m2": {"r²SCAN+rVV10": 2.307, "r²SCAN": 2.054, "PBEsol": 1.906, "LDA": 2.141, "one-shot HSE06": 1.912, "HSE06": 1.907, "PBEsol in Quantum ESPRESSO": 1.907, "spread_as_percent_of_the_main_value": 17}, "the_compound's_usual_phase": "monoclinic (P2₁/c)", "the_film's_energy_over_that_phase's_crystal_meV_per_cation": {"r²SCAN+rVV10": 693.8, "r²SCAN": 641.8, "PBEsol": 588.6, "LDA": 614.6, "one-shot HSE06": 597.6, "HSE06": 596.2}, "its_own_crystal's_part_of_that_meV_per_cation": {"r²SCAN+rVV10": 79.4, "r²SCAN": 94.8, "PBEsol": 81.2, "LDA": 44.4, "one-shot HSE06": 88.4, "HSE06": 88.5}}, "r²SCAN+rVV10_stress": {"about": "The film's stress beyond its crystal's, as the mean of its two faces. It's positive where a face would shrink, and x is along the cell's first axis.", "surface_stress_N_per_m": {"xx": 2.49, "yy": -0.78, "xy": 0.01}, "the_crystal's_own_GPa": {"xx": -15.3, "yy": -9.04, "xy": -0.01}}, "levels_eV": {"the_top's_vacuum_over_the_bottom's": {"r²SCAN+rVV10": 0.0, "r²SCAN": 0.0, "PBEsol": 0.0, "LDA": 0.0, "HSE06": 0.0}, "about_the_edges": "Against the vacuum beside each face. The film's own edges are its last filled and first empty levels, wherever in the film they lie. The crystal's edges are those of the bulk, placed by the mean potential at the middle layers' cations, so they leave out surface states and confinement.", "the_film's_own_edges": {"r²SCAN+rVV10": {"top": {"ionisation_energy": 7.61, "electron_affinity": 3.14}, "bottom": {"ionisation_energy": 7.61, "electron_affinity": 3.15}, "gap": 4.47}, "one-shot HSE06": {"top": {"ionisation_energy": 8.35, "electron_affinity": 2.72}, "bottom": {"ionisation_energy": 8.36, "electron_affinity": 2.72}, "gap": 5.64}, "HSE06": {"top": {"ionisation_energy": 8.33, "electron_affinity": 2.8}, "bottom": {"ionisation_energy": 8.33, "electron_affinity": 2.8}, "gap": 5.53}}, "the_crystal's_edges": {"r²SCAN+rVV10": {"top": {"ionisation_energy": 7.85, "electron_affinity": 2.96}, "bottom": {"ionisation_energy": 7.85, "electron_affinity": 2.96}, "gap": 4.89}, "one-shot HSE06": {"top": {"ionisation_energy": 8.6, "electron_affinity": 2.47}, "bottom": {"ionisation_energy": 8.6, "electron_affinity": 2.47}, "gap": 6.13}, "HSE06": {"top": {"ionisation_energy": 8.59, "electron_affinity": 2.56}, "bottom": {"ionisation_energy": 8.59, "electron_affinity": 2.56}, "gap": 6.03}}}, "r²SCAN+rVV10_structure": {"about": "Coordinations are Hoppe's effective ones, with their weighted bond lengths. An anion's charge is Bader's, with its hydrogens'. A face's anions are those down to 1.2 Å under its outer layer of cations.", "space_group_within_0.05_A": "P2_1/c", "its_cut_leaves_two_like_faces": true, "the_crystal": {"coordination": 6.8, "bond_A": 2.109, "bader_charge_e": 2.64, "anions": ["4 O on 3 cations at 2.07 Å, -1.31 e", "4 O on 4 cations at 2.15 Å, -1.34 e"]}, "layers_of_cations_from_the_top": {"coordination": [5.5, 6.8, 6.8, 6.8, 6.8, 5.5], "bond_A": [2.07, 2.105, 2.109, 2.109, 2.105, 2.07], "bader_charge_e": [2.57, 2.64, 2.64, 2.64, 2.64, 2.57]}, "spacings_between_them_A": [2.277, 2.821, 2.309, 2.821, 2.277], "their_changes_from_the_crystal's_percent": [-1.6, 0.3, -0.2, 0.3, -1.6], "each_face's_anions_and_any_foreign_ones_inside": {"top": ["2 O on 2 cations at 1.97 Å, -1.23 e", "2 O on 4 cations at 2.19 Å, -1.36 e"], "bottom": ["2 O on 2 cations at 1.97 Å, -1.23 e", "2 O on 4 cations at 2.19 Å, -1.36 e"]}, "cell_A": [[5.027, 0.0, 0.0], [0.0, 5.091, 0.0], [0.0, 0.0, 28.5]], "fractional_positions": {"O": "0.8500 0.0615 0.7543; 0.6490 0.5615 0.7543; 0.2644 0.9813 0.6902; 0.2348 0.4813 0.6902; 0.7455 0.9594 0.6686; 0.7536 0.4594 0.6686; 0.1378 0.8587 0.6047; 0.3613 0.3587 0.6047; 0.6366 0.7470 0.5752; 0.8625 0.2470 0.5752; 0.2409 0.6385 0.5091; 0.2581 0.1386 0.5091; 0.7409 0.1273 0.4909; 0.7581 0.6273 0.4909; 0.1365 0.0188 0.4248; 0.3624 0.5188 0.4248; 0.6377 0.9071 0.3953; 0.8612 0.4071 0.3953; 0.2454 0.8064 0.3314; 0.2535 0.3064 0.3314; 0.7643 0.7846 0.3098; 0.7347 0.2845 0.3098; 0.3500 0.7043 0.2457; 0.1491 0.2044 0.2457", "Hf": "0.9365 0.7367 0.7194; 0.5626 0.2367 0.7194; 0.4542 0.7148 0.6395; 0.0449 0.2149 0.6395; 0.9597 0.8902 0.5405; 0.5394 0.3902 0.5405; 0.4596 0.8757 0.4595; 0.0394 0.3757 0.4595; 0.9542 0.0509 0.3605; 0.5448 0.5510 0.3605; 0.4364 0.0291 0.2806; 0.0625 0.5291 0.2806"}}, "run_times": ["a search of the faces with the learned potential PET-MAD, 3 runs (36 atoms): 93 to 251 s each on 16 vCPUs (AMD EPYC, Intel Xeon).", "relaxations with the learned potential PET-MAD, 2 runs (36 atoms): 15 to 16 s each on 8 vCPUs (AMD EPYC).", "a film's PBEsol single point in Quantum ESPRESSO (36 atoms): 433 s on 16 vCPUs (AMD EPYC).", "a crystal's PBEsol single point in Quantum ESPRESSO, 2 runs (12 atoms): 59 to 63 s each on 8 vCPUs (Intel Xeon)."]}